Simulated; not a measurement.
{"title": "Selective deposition: binding and first reactions of PhCOOH [benzoic acid] on bare TiN(100)", "notation": "A star marks what is bound to the surface.", "series": [{"series": "Selective deposition: PhCOOH [benzoic acid] on each surface", "what_changes": "the surface"}, {"series": "Selective deposition: each inhibitor on bare TiN(100)", "what_changes": "the inhibitor"}], "method": {"slab": "The slab was cut from the bulk crystal, with 4 atomic layers. The lowest 2 are held at the bulk's places. For this record DFT relaxed all but the 52 held atoms of the slab's 104 (Ti₅₂N₅₂), in a periodic cell of 10.77 by 10.77 Å at 90° (1.16 nm²) that is 27.5 Å high.", "dft": "Plane-wave PAW DFT, with a cutoff of 540 eV (around which the plane waves fade out), a 3×3 mesh of k-points centred on Γ, Gaussian smearing of 0.2 eV and a dipole correction. Each gas is one molecule in a box, at the same cutoff. Structures were converged on r²SCAN+rVV10's own forces, to 0.03 eV/Å unless a doubt says otherwise, by our optimiser, in which a learned potential only chooses the next point. Each energy is then a single point with a search for lower electronic states, magnetic ones included. The values in optB88-vdW, rev-vdW-DF2 and RPBE are such single points on r²SCAN+rVV10's structures, and not those methods' own minima or saddles. RPBE has no dispersion term, so can put a state that dispersion binds, as it does a large adsorbed molecule, far too high.", "search_for_poses": "Poses of the whole molecule were proposed by the learned potential PET-MAD-S 1.6.0 and another learned potential, from 240 starts and by brief heating. DFT relaxed 6 of the lowest. The bound state is the lowest that stayed whole, of those and of the reactions' own starts, and a lower one may exist.", "search_for_reactions": "The sorts of reaction were chosen by rule, from the molecule's groups and the face's sites. Each was searched with the potential PET-MAD (PET-MAD-S 1.6, learned from r²SCAN without spin), with D3(BJ) added, from many docked starts at a few sites of each kind and from the lowest poses, by climbing from half-made bonds and by driving them. DFT followed the likeliest paths of the likeliest sorts, going by their tops and by how firmly their products are held. A product is its own path's, and a lower one may lie at another site. A saddle has a negative curvature in DFT, and was followed down on both sides. No barrier was searched for between the gas, the bound state and a path's own start. A lower path, or another reaction altogether, may exist.", "warnings": "The optimiser's points go through the program's interface for dynamics, which can warn of a trajectory's energy whenever the search jumps to an unrelated structure. A real change of electronic state at a given structure shows against its single point, and is then listed as a doubt.", "states": "All of these are r²SCAN+rVV10's, unless a key names another method. An atom's number is its place in the cell, and a bonded neighbour is any atom within about 1.3 times the sum of the covalent radii, which at a saddle can be a mere contact. Energies count from the surface before the step, with any arriving gas far away. An imaginary wavenumber is from DFT's curvature along a direction that the optimiser's model gave, so its size is a lower limit. Atoms' moments are Hirshfeld's. Where a molecule has no bound empty level, its LUMO is a state of its box. A d band's centre is taken from 10 eV below the Fermi level to 5 eV above. The dipole is the whole cell's, and is positive where its positive end is on top. Lists of vibrations hold the other atoms still, and so can give a smaller imaginary one. Positions are those of the molecule and the atoms that hold it, with the vacuum along +z."}, "known_errors": ["This method's transition states missed our check against measurements: r²SCAN+rVV10 put 18 of 19, mostly of small molecules on silicon and metals, lower against the gas than experiments do, and was off by 0.38 eV on average (76% of their mean size, or 3.7 decades in a rate at 250 °C), and rev-vdW-DF2 by 0.30 eV (59%). A second check judged r²SCAN+rVV10's mean errors by pass marks that we fixed beforehand. Its measurements are mostly of small molecules, and its desorptions mostly of weakly bound ones, near 200 K. The 55 free-energy barriers to desorption from metals were 22% off, mostly too high, which passes, but is no better than guessing one value for all (rev-vdW-DF2 was 30% off, mostly too low, and misses). Without Au and Ag r²SCAN+rVV10's error is 32%, which would miss. The 31 on bare oxides and graphite were 18% off, which passes (rev-vdW-DF2 was 29% off, and misses). The 20 prefactors of desorption were 1.5 decades off, mostly too high, which only just passes, but is no better than guessing one value for all. The 16 free-energy barriers to a first reaction on metals were 26% off, mostly too low, which misses (rev-vdW-DF2 was 26% off, mostly too low, and misses). The 14 free-energy barriers to a layer's decomposition on metals were 51% off, mostly too high, which misses, and is no better than guessing one value for all (rev-vdW-DF2 was 50% off, and misses). The worst was four times too high, in a perfect layer that left its fragments no free site, and 3 more layers gave no value. The 10 chances that a precursor reacts at a collision were 4.2 decades off, too high in 8, which misses, and is no better than guessing one value for all (rev-vdW-DF2 was 4.0 decades off, too high in 8, and misses). About half of those references are our estimates from the dose that saturates a face, whereas the calculation is for its best site. The 12 chances that H₂ or CH₄ reacts at a collision with a metal were 1.6 decades off, too high in 12, which passes (rev-vdW-DF2 was 1.0 decades off, too high in 10, and passes). The 43 full layers' densities were 27% off, which misses. On metals the outcome was right for 42 of 43 molecules that react on heating, and 18 of 27 that leave whole, which misses. Another 5 of its slowest cases hadn't ended. No rate was checked for a precursor of Mo, Ru or Hf, on a native oxide, or for any precursor on a layer.", "In r²SCAN+rVV10, 39 bound states moved by 0.02 eV on average (1% of the binding), and by 0.2 eV at most. The tops of 34 fastest reactions moved by 0.11 eV (11% of the barrier): four were lower by 0.1 to 0.5 eV, and three were higher, the worst by 0.8 and 1.2 eV. Once a slower reaction's top fell by 0.5 eV, which made it the fastest. Both searches share their potentials and their rules for sites, so they can miss the same path.", "Outside the rates, energies are electronic ones, extrapolated to no smearing, with no zero-point, thermal or entropy terms and no spin–orbit coupling. They hold for this slab and coverage, and the slab's size wasn't varied for this case.", "The face is one ideal slab, without steps, defects or impurities other than any that its description names, and it carries one such molecule in each cell.", "These are calculated steps on ideal slabs, and no forecast of whether or where a film grows, even where the methods agree. A rule that we built on such steps called 22 of 50 published cases of selective deposition rightly (44%), where always saying “no selectivity” gets 25."], "binding": {"value": {"quantity": "adsorption energy, which is negative where it binds. With its sign turned it's the barrier to desorption, if none lies in the way of adsorption", "eV": {"r²SCAN+rVV10": -1.88, "optB88-vdW": -1.65, "rev-vdW-DF2": -1.44, "RPBE": 0.32}, "agreement": "The slab's 3 methods with dispersion agree on the sign, and span 0.44 eV, or 23% of r²SCAN+rVV10's value. RPBE, without dispersion, has the opposite sign to r²SCAN+rVV10."}, "relaxed_poses_above_the_lowest_in_r²SCAN+rVV10_eV": "0.00, 0.00, 0.00, 0.01, 0.01, 0.33 (it reacted). These are the relaxations' own energies, before any search for a lower magnetic state.", "held_by": "2 bonds between its O and the face's Ti", "shortest_distances_Å": {"its O to the face's Ti": 2.11}, "its_most_stretched_bond": "O–C, by 5%", "states": {"the surface alone": {"bonded_neighbours_Å": {"Ti81": "N68 2.00, N103 2.12, N94 2.12, N98 2.12, N102 2.12", "Ti90": "N77 2.00, N99 2.12, N100 2.12, N98 2.12, N103 2.12"}, "bader_charges_e": {"Ti81": 1.84, "Ti90": 1.84}, "work_function_eV": 2.79, "d_band_centres_from_the_fermi_level_eV": {"Ti81": 0.6, "Ti90": 0.6}, "dipole_e_Å": -0.14}, "the free molecule": {"bonded_neighbours_Å": {"O105": "C106 1.21", "O107": "H114 0.97, C106 1.36"}, "bader_charges_e": {"O105": -1.22, "O107": -1.15}, "homo_lumo_gap_eV": {"r²SCAN+rVV10": 4.55}}, "the bound molecule": {"bonded_neighbours_Å": {"Ti81": "N68 2.05, N94 2.11, N103 2.11, N102 2.12, N98 2.14, O107 2.38", "Ti90": "N99 2.09, N100 2.12, N77 2.12, N98 2.15, N103 2.15, O105 2.11", "O105": "C106 1.27, Ti90 2.11", "O107": "H114 0.97, C106 1.41, Ti81 2.38"}, "bader_charges_e": {"Ti81": 1.89, "Ti90": 1.96, "O105": -1.27, "O107": -1.17, "sum over the atoms from the gas": -0.74}, "moments_muB": {"cell": 0.91, "Ti81": 0.02, "Ti90": 0.05, "O105": 0.09, "O107": 0.04}, "work_function_eV": 3.17, "dipole_e_Å": -0.4}}, "vibrations": {"method": "r²SCAN+rVV10, harmonic, with imaginary wavenumbers written as negative", "moving_atoms": "C7H6O2", "zero_point_energy_less_the_reactants_eV": -0.04, "wavenumbers_per_cm": [3651, 3180, 3173, 3163, 3150, 3136, 1583, 1566, 1527, 1481, 1445, 1367, 1316, 1274, 1225, 1179, 1163, 1088, 1023, 1003, 979, 964, 958, 833, 806, 754, 714, 692, 627, 621, 563, 527, 497, 431, 412, 377, 296, 225, 218, 189, 133, 105, 103, 73, 50]}, "positions_Å": "N68 8.28 1.66 10.24; N77 5.80 3.32 10.27; Ti81 8.30 1.66 12.29; Ti90 5.77 3.32 12.39; N94 10.36 2.07 12.39; N98 6.20 1.22 12.36; N99 3.72 2.90 12.39; N100 5.37 5.40 12.37; N102 8.70 -0.42 12.40; N103 7.88 3.73 12.28; O105 6.08 3.30 14.47; C106 7.31 3.20 14.79; O107 7.90 1.93 14.62; C108 8.19 4.26 15.05; C109 7.67 5.59 15.06; C110 8.52 6.67 15.27; C111 9.90 6.49 15.41; C112 10.43 5.20 15.32; C113 9.61 4.10 15.13; H114 7.14 1.33 14.58; H115 6.60 5.72 15.02; H116 8.09 7.67 15.34; H117 10.55 7.34 15.59; H118 11.50 5.05 15.41; H119 10.03 3.10 15.13"}, "reactions": [{"sort": "scission of its O–H bond at the face's N", "equation": "PhCOOH → C₇H₅O₂* + H*, by O–H scission, with the H going to the face's N", "reacting_bonds": {"where_the_path's_search_began": "with the molecule's H brought to an N atom bonded to five Ti, and its O to a Ti atom bonded to five N", "bonds_to_form": ["H114–N92"], "bonds_to_break": ["O107–H114"], "pairs_that_the_search_drew_together": ["O107–Ti84"]}, "outcome": "One saddle was found on the path.", "doubts": ["Some of these results are doubtful; see the notes after them."], "values": [{"quantity": "barrier, from the bound molecule to the highest saddle", "eV": {"r²SCAN+rVV10": 0.3, "optB88-vdW": 0.25, "rev-vdW-DF2": 0.19, "RPBE": 0.18}, "agreement": "The slab's 3 methods with dispersion span 0.11 eV, or 37% of r²SCAN+rVV10's value."}, {"quantity": "energy of the highest saddle, from the reactants apart", "eV": {"r²SCAN+rVV10": -1.58, "optB88-vdW": -1.41, "rev-vdW-DF2": -1.25, "RPBE": 0.5}, "agreement": "The slab's 3 methods with dispersion agree on the sign, and span 0.33 eV, or 21% of r²SCAN+rVV10's value. RPBE, without dispersion, has the opposite sign to r²SCAN+rVV10."}, {"quantity": "reaction energy with all the products on the surface, from the reactants apart", "eV": {"r²SCAN+rVV10": -2.22, "optB88-vdW": -2.01, "rev-vdW-DF2": -1.81, "RPBE": -0.06}, "agreement": "The slab's 3 methods with dispersion agree on the sign, and span 0.41 eV, or 18% of r²SCAN+rVV10's value. RPBE, without dispersion, has the same sign as r²SCAN+rVV10."}], "states": [{"state": "the path's start", "is": "a minimum", "energy_eV": -1.88, "lengths_Å": {"H114–N92": 2.41, "O107–H114": 0.97, "O107–Ti84": 2.38}, "bonded_neighbours_Å": {"Ti84": "N71 2.05, N97 2.11, N93 2.11, N96 2.12, N92 2.14, O107 2.38", "N92": "Ti79 2.11, Ti83 2.11, Ti58 2.12, Ti84 2.14, Ti80 2.15", "O107": "H114 0.97, C106 1.41, Ti84 2.38", "H114": "O107 0.97"}, "bader_charges_e": {"Ti84": 1.89, "N92": -1.75, "O107": -1.17, "H114": 0.6, "sum over the atoms from the gas": -0.74}, "moments_muB": {"cell": 0.91, "Ti84": 0.02, "N92": 0.0, "O107": 0.04, "H114": 0.0}, "work_function_eV": 3.17, "dipole_e_Å": -0.4, "other_bonds_since_the_reactants": "Ti80–O105 formed"}, {"state": "the saddle", "is": "a saddle", "energy_eV": -1.58, "lengths_Å": {"H114–N92": 1.39, "O107–H114": 1.17, "O107–Ti84": 2.35}, "angles_deg": {"O107–H114–N92": 157}, "imaginary_wavenumber_per_cm": 1141, "bonded_neighbours_Å": {"Ti84": "N71 2.03, N97 2.05, N96 2.12, N93 2.13, N92 2.21, O107 2.35", "N92": "Ti79 2.14, Ti83 2.15, Ti58 2.18, Ti80 2.21, Ti84 2.21", "O107": "H114 1.17, C106 1.33, Ti84 2.35", "H114": "O107 1.17"}, "bader_charges_e": {"Ti84": 1.87, "N92": -1.78, "O107": -1.23, "H114": 0.55, "sum over the atoms from the gas": -0.54}, "moments_muB": {"cell": 0.47, "Ti84": 0.02, "N92": 0.0, "O107": 0.02, "H114": 0.0}, "work_function_eV": 3.2, "dipole_e_Å": -0.42, "other_bonds_since_the_reactants": "Ti80–O105 formed"}, {"state": "the path's end", "is": "a minimum", "energy_eV": -2.22, "lengths_Å": {"H114–N92": 1.03, "O107–H114": 2.15, "O107–Ti84": 2.15}, "bonded_neighbours_Å": {"Ti84": "N97 2.01, N71 2.09, N96 2.10, N93 2.16, N92 2.28, O107 2.15", "N92": "H114 1.03, Ti83 2.18, Ti79 2.18, Ti58 2.22, Ti80 2.28, Ti84 2.28", "O107": "C106 1.27, Ti84 2.15", "H114": "N92 1.03"}, "bader_charges_e": {"Ti84": 1.93, "N92": -1.7, "O107": -1.28, "H114": 0.41, "sum over the atoms from the gas": -0.5}, "work_function_eV": 3.03, "dipole_e_Å": -0.31, "other_bonds_since_the_reactants": "Ti80–O105 formed"}], "vibrations_at_its_top": {"method": "r²SCAN+rVV10, harmonic, with imaginary wavenumbers written as negative", "moving_atoms": "C7H6NO2", "zero_point_energy_less_the_reactants_eV": -0.15, "wavenumbers_per_cm": [3187, 3172, 3166, 3156, 3143, 1593, 1555, 1507, 1503, 1468, 1445, 1402, 1370, 1319, 1282, 1181, 1168, 1118, 1088, 1030, 1001, 980, 971, 885, 838, 801, 758, 703, 699, 647, 629, 623, 519, 471, 444, 423, 412, 387, 305, 258, 237, 177, 120, 112, 89, 69, 44, -1157]}, "positions_Å": {"the saddle": "Ti58 0.42 8.71 10.26; N71 2.49 9.11 10.24; Ti79 -1.69 8.28 12.25; Ti80 -0.06 10.83 12.35; Ti83 0.83 6.58 12.23; Ti84 2.56 9.12 12.27; N92 0.40 8.67 12.44; N93 2.08 11.19 12.28; N96 2.90 7.03 12.38; N97 4.57 9.52 12.40; O105 0.19 10.83 14.46; C106 1.38 10.50 14.73; O107 1.76 9.25 14.48; C108 2.36 11.48 15.13; C109 1.95 12.83 15.24; C110 2.89 13.82 15.47; C111 4.25 13.52 15.56; C112 4.66 12.19 15.39; C113 3.74 11.18 15.18; H114 0.97 8.87 13.70; H115 0.89 13.06 15.19; H116 2.56 14.85 15.59; H117 4.98 14.30 15.74; H118 5.72 11.94 15.45; H119 4.06 10.15 15.10", "the path's end": "Ti58 0.42 8.71 10.22; N71 2.48 9.11 10.27; Ti79 -1.76 8.27 12.23; Ti80 -0.03 10.88 12.35; Ti83 0.83 6.53 12.22; Ti84 2.61 9.11 12.35; N92 0.38 8.65 12.44; N93 2.08 11.20 12.26; N96 2.90 7.03 12.39; N97 4.57 9.53 12.39; O105 0.40 10.69 14.45; C106 1.64 10.54 14.67; O107 2.26 9.44 14.45; C108 2.44 11.72 15.10; C109 1.82 12.97 15.22; C110 2.58 14.10 15.48; C111 3.97 14.00 15.62; C112 4.59 12.76 15.48; C113 3.83 11.62 15.22; H114 0.47 8.78 13.45; H115 0.74 13.03 15.13; H116 2.10 15.07 15.58; H117 4.56 14.88 15.82; H118 5.66 12.68 15.58; H119 4.30 10.64 15.13"}, "notes_on_the_results": {"doubts": ["A lower electronic state turned up at the path's start, and was relaxed there. The path itself was followed in a higher one.", "The single point of the saddle has a force of 0.16 eV/Å, where the run that made its structure had 0.02. That run had no spin, and the single point has moments."]}}], "other_sorts_that_were_searched": [{"sort": "scission of its O–H bond on the face's metal atoms", "equation": "PhCOOH → C₇H₅O₂* + H*, by O–H scission, on the face's metal atoms", "outcome": "The potential found no path."}, {"sort": "scission of one of its C–H bonds on the face's metal atoms", "equation": "PhCOOH → C₇H₅O₂* + H*, by C–H scission, on the face's metal atoms", "outcome": "The potential ranked it behind those above, so DFT didn't follow it."}, {"sort": "scission of one of its C–H bonds at the face's N", "equation": "PhCOOH → C₇H₅O₂* + H*, by C–H scission, with the H going to the face's N", "outcome": "The potential ranked it behind those above, so DFT didn't follow it."}], "rates": {"about": "Rates are by transition-state theory, from each named method's energies on r²SCAN+rVV10's structures, with a value for each temperature. The spread is the range of the methods' logarithms. rev-vdW-DF2 and optB88-vdW are close kin, so their agreement shows little. Gases are ideal, with their translation, rigid rotation, symmetry number and spin. Calculated vibrations are r²SCAN+rVV10's harmonic ones, of the whole molecule and of the surface's light atoms that it engages. A small imaginary one counts as real, and any under 50 cm⁻¹ is raised to that. Every site is taken to cover 0.2 nm², to match the calculated one, to ignore its neighbours and to trap each molecule that strikes it while it's empty. Desorption follows from that by detailed balance. “At once” marks a constant over kT/h, about 10¹³ s⁻¹, where this theory fails and no spread is given. A reaction's rate is how fast an unreacted site is converted for good, if that were its only reaction. A product can fall back until its by-product leaves, or until a further step uses it up, which is assumed to take a second. Only the time that a site spends unreacted is counted, so a rate can exceed that step's. The rate includes the wait for a molecule, so it can't exceed the collisions, and methods that all reach that limit may still differ on the barrier. Tunnelling, other conformers and a weakly bound molecule's free gliding are left out, so the spread isn't the whole error. These are single steps on an ideal face, and not rates of growth.", "celsius": [150, 250, 350, 450], "gas_pressure_Pa": 10, "log10_collisions_with_a_site_per_second": [4.4, 4.3, 4.3, 4.2], "the_whole_molecule": {"vibrations": "calculated", "entropy_of_adsorption_J_per_mol_K_at_250_C_and_1_bar": -201, "desorption": {"log10_prefactor_per_second_at_250_C": 18.6, "arrhenius_activation_energy_eV_at_250_C": {"r²SCAN+rVV10": 1.85, "rev-vdW-DF2": 1.4, "optB88-vdW": 1.61}, "log10_rate_constant_per_second": {"r²SCAN+rVV10": [-3.4, 0.8, 3.7, 5.7], "rev-vdW-DF2": [1.9, 5.1, 7.3, 8.8], "optB88-vdW": [-0.6, 3.1, 5.5, 7.3], "spread": [5.3, 4.3, 3.6, 3.1]}}, "log10_share_of_sites_taken_if_it_did_not_react": {"r²SCAN+rVV10": [0.0, 0.0, -0.1, -1.4], "rev-vdW-DF2": [0.0, -0.9, -3.0, -4.5], "optB88-vdW": [0.0, 0.0, -1.3, -3.0], "spread": [0.0, 0.9, 2.9, 3.1]}}, "reactions": [{"equation": "PhCOOH → C₇H₅O₂* + H*, by O–H scission, with the H going to the face's N", "note": "By r²SCAN+rVV10 at 250 °C its product mostly falls back, so its rate rests on the assumed further step, and would be higher if that is quicker.", "vibrations": "calculated", "over_its_transition_state_from_the_bound_molecule": {"log10_prefactor_per_second_at_250_C": 12.9, "arrhenius_activation_energy_eV_at_250_C": {"r²SCAN+rVV10": 0.2, "rev-vdW-DF2": 0.09, "optB88-vdW": 0.14}, "log10_rate_constant_per_second": {"r²SCAN+rVV10": [10.5, 11.0, 11.3, 11.5], "rev-vdW-DF2": [11.8, 12.0, 12.1, 12.2], "optB88-vdW": [11.2, 11.5, 11.7, 11.9], "spread": [1.3, 1.0, 0.8, 0.7]}}, "log10_reverse_rate_constant_per_second": {"r²SCAN+rVV10": [6.4, 7.6, 8.5, 9.1], "rev-vdW-DF2": [7.3, 8.4, 9.1, 9.6], "optB88-vdW": [6.8, 7.9, 8.7, 9.3], "spread": [0.9, 0.8, 0.6, 0.5]}}]}, "run_times": ["placing of the adsorbate's starts, by geometry alone: 4 s on 4 vCPUs (AMD EPYC).", "relaxations with a learned potential, and not DFT, 2 runs (119 atoms): 2 to 35 s each on one shared H100.", "anneals by molecular dynamics, and relaxations with a learned potential, and not DFT, 2 runs (119 atoms): 46 to 57 s each on one shared H100.", "search for poses with the learned potential PET-MAD-S 1.6.0 and D3 (119 atoms): 1,517 s on 16 vCPUs (AMD EPYC).", "r²SCAN+rVV10 relaxation, with the learned potential PET-MAD choosing the steps, 7 runs (104 to 119 atoms): 157 to 839 s each on 16 vCPUs (AMD EPYC, Intel Xeon).", "r²SCAN+rVV10 single point, with a search for lower electronic states, 5 runs (104 to 119 atoms): 621 to 2,630 s each on 16 vCPUs (AMD EPYC, Intel Xeon).", "r²SCAN+rVV10 relaxation of a molecule in the DFT code, with the learned potential PET-MAD choosing the steps (15 atoms): 28 s on 8 vCPUs (AMD EPYC).", "r²SCAN+rVV10 single point of a molecule in the DFT code, with a search for lower electronic states (15 atoms): 114 s on 8 vCPUs (Intel Xeon).", "r²SCAN+rVV10 relaxation, with the learned potential PET-MAD choosing the steps, 2 runs (119 atoms): 1,143 to 1,428 s each on 32 vCPUs (Intel Xeon).", "r²SCAN+rVV10 single point, with a search for lower electronic states, 2 runs (119 atoms): 452 to 453 s each on 32 vCPUs (AMD EPYC, Intel Xeon).", "search for the step's paths with the learned potential PET-MAD and D3(BJ), 4 runs (119 atoms): 1,754 to 3,459 s each on 16 vCPUs (AMD EPYC).", "r²SCAN+rVV10 search for saddles and their ends in the DFT code, with the learned potential PET-MAD choosing the steps (119 atoms): 5,859 s on 32 vCPUs (Intel Xeon).", "rev-vdW-DF2 single point of a molecule in the DFT code, with a search for lower electronic states (15 atoms): 95 s on 8 vCPUs (Intel Xeon).", "optB88-vdW single point of a molecule in the DFT code, with a search for lower electronic states (15 atoms): 98 s on 8 vCPUs (Intel Xeon).", "RPBE single point of a molecule in the DFT code, with a search for lower electronic states (15 atoms): 55 s on 8 vCPUs (Intel Xeon).", "rev-vdW-DF2 single point, with a search for lower electronic states (104 atoms): 332 s on 16 vCPUs (AMD EPYC).", "optB88-vdW single point, with a search for lower electronic states (104 atoms): 354 s on 16 vCPUs (AMD EPYC).", "RPBE single point, with a search for lower electronic states (104 atoms): 362 s on 16 vCPUs (AMD EPYC).", "rev-vdW-DF2 single points on 3 structures in the DFT code, with a search for lower electronic states (119 atoms): 2,326 s on 32 vCPUs (Intel Xeon).", "optB88-vdW single points on 3 structures in the DFT code, with a search for lower electronic states (119 atoms): 2,248 s on 32 vCPUs (Intel Xeon).", "RPBE single points on 3 structures in the DFT code, with a search for lower electronic states (119 atoms): 764 s on 32 vCPUs (AMD EPYC).", "r²SCAN+rVV10 force constants by finite differences in the DFT code, 2 runs (119 atoms): 4,990 to 8,285 s each on 32 vCPUs (Intel Xeon).", "r²SCAN+rVV10 force constants by finite differences in the DFT code (15 atoms): 1,093 s on 8 vCPUs (Intel Xeon).", "rev-vdW-DF2 single point, with a search for lower electronic states (119 atoms): 2,052 s on 32 vCPUs (Intel Xeon).", "optB88-vdW single point, with a search for lower electronic states (119 atoms): 476 s on 32 vCPUs (Intel Xeon).", "RPBE single point, with a search for lower electronic states (119 atoms): 417 s on 32 vCPUs (Intel Xeon).", "r²SCAN+rVV10 force constants by finite differences in the DFT code, 5 runs (104 to 119 atoms): 401 to 5,993 s each on 16 vCPUs (AMD EPYC, Intel Xeon)."]}